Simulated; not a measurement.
{"formula": "CaMoO4", "space_group": "I4_1/a", "property": "relaxed structure and ground state", "method": {"name": "r²SCAN0", "program": "dft", "in_general": "The crystal is relaxed with density functional theory in a plane-wave PAW code, using r²SCAN0, a hybrid of r²SCAN with a quarter of exact exchange, with spin. DFT starts from a learned potential's guess (PET-MAD or PET-OMat) where that lies near the starting structure, and from the starting structure too where the guess goes far. A few collinear magnetic orders are tried wherever a moment survives, and the relaxation keeps the starting symmetry unless such an order lowers it. All this is at 0 K, for perfectly ordered crystals, without zero-point energy, spin–orbit coupling, a Hubbard U or long-range dispersion forces. Here r²SCAN relaxes each crystal first and searches its magnetic orders. r²SCAN0 then relaxes it again on a coarser k-mesh, and its energy is corrected to the usual mesh by the change that r²SCAN shows between the two. In HSE06, where we tested it, that leaves an error of about 2 meV per atom in an insulator, and up to 20 in a metal. Where both functionals give a crystal no moments and a gap of over 0.15 eV, and r²SCAN shows that the coarser mesh displaces its structure, that is corrected in the same way."}, "values": {"volume_Å3_per_atom": 12.78, "density_g_per_cm3": 4.33, "formation_energy_eV_per_atom": -2.702, "band_gap_eV": 6.15, "least_direct_gap_eV": 6.15, "magnetic_order": "none"}, "structure": {"origin_choice": 2, "cell": {"a": 5.203, "c": 11.332}, "sites": [["Ca", "4a", 0, 0.25, 0.125], ["Mo", "4b", 0, 0.25, 0.625], ["O", "16f", 0.1494, 0.0089, 0.7093]], "relaxed_in": "r²SCAN0", "starting_structure": "a measured one from the Crystallography Open Database", "before_relaxation": {"space_group": "I4_1/a", "origin_choice": 2, "cell": {"a": 5.224, "c": 11.428}, "sites": [["Ca", "4a", 0, 0.25, 0.125], ["Mo", "4b", 0, 0.25, 0.625], ["O", "16f", 0.1481, 0.0066, 0.7094]]}}, "measured": ["Measured at 298 K: a = 5.224 Å and c = 11.428 Å (Murai et al., Journal of Mineralogical and Petrological Sciences, 2023; COD 1570754). The relaxed volume is 1.6% smaller. In the measured cell, the relaxed fractional coordinates put every atom within 0.02 Å of its measured place."], "notes_on_the_results": {"notes": ["Relaxed CaMoO₄: space group I4_1/a, 12 atoms in the primitive cell, 12.78 Å³ per atom, 4.33 g/cm³", "Neighbours: Ca has 8 O (4 at 2.44 and 4 at 2.46 Å) [CaO₈ triangular dodecahedron]. Mo has 4 O at 1.76 Å [MoO₄ tetrahedron, angles 107 to 114°]. O has 1 Mo at 1.76 Å and 2 Ca at 2.44 and 2.46 Å. The shortest Ca–Mo distance is 3.68 Å, Ca–Ca 3.85 Å and Mo–Mo 3.85 Å.", "Formation energy: −2.702 eV per atom, from fcc Ca (space group Fm-3m), bcc Mo (space group Im-3m) and O₂ molecules.", "Magnetism: no moments.", "r²SCAN had relaxed the crystal to 12.95 Å³ per atom.", "Band gap (r²SCAN0): 6.15 eV, direct, at Γ. On this structure r²SCAN's gap is 3.99 eV, and direct."]}, "run_times": {"this_calculation": ["r²SCAN single point, 4 runs (12 atoms): from 2 s (3×3×3 k-mesh) to 15 s (75 k-points, spin-polarised) on 4 vCPUs (Intel Xeon), summing to 31 s.", "r²SCAN relaxation (12 atoms, 75 k-points, 5 steps): 17 s on 4 vCPUs (Intel Xeon).", "r²SCAN0 relaxation (12 atoms, 3×3×3 k-mesh, 5 steps): 1.9 min on 16 vCPUs (Intel Xeon).", "r²SCAN single point with band energies, 2 runs (12 atoms, 75 k-points): 4 s (bands at 3 k-points) and 27 s (bands at 80 k-points) on 4 vCPUs (Intel Xeon).", "r²SCAN0 single point (12 atoms, 32 k-points): 20 s on 16 vCPUs (Intel Xeon).", "Together these used 41 vCPU-minutes."]}}